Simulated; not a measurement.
{"formula": "SiO2", "space_group": "P3_221", "property": "point defect", "of": {"defect": "Sn on Si's site"}, "method": {"name": "HSE06 supercell at one k-point, with the atoms relaxed from where r²SCAN left them after a search in PBEsol, and corrected for its size, with r²SCAN's changes of energy in a larger supercell of 162 atoms", "program": "VASP 6.6.1, with our DFT code for the band gap and the permittivities, and pydefect 0.10.1 for the correction", "known_error": "This sort of defect wasn't checked systematically, but donors' levels deeper than 0.1 eV were 0.3 eV from measured ones on average, and anion vacancies' 0.5 eV; it binds localised holes less deeply than our study in r²SCAN, by up to 2 eV in the widest gaps; those tests had no larger supercell and no relaxation in the hybrid. This method failed a later check on impurities of many sorts, though it would have passed without the cases in Ge. It missed 11 of 52 measured levels, and we allowed at most a fifth. With each missed one put at a band edge, it was off by 17% of the gap on average, and a guess of mid-gap by 24%. That leaves out 54 more, which it hadn't settled or hadn't been run for. Of the 33 in hosts other than Ge it missed 2, and was off by 9%, against that guess's 24%."}, "notes": ["Charges from +2 to −2 were calculated, in a supercell of 72 atoms whose images lie 9.8 Å apart. There, at one mean-value k-point, away from Γ, VASP relaxed 23 defect structures with PBEsol, and then, with r²SCAN, the best at each charge that the defect held. A relaxation stops, often at its first step in the second functional, once it is predicted to gain under 4 meV more in the first or 8 meV in the second, and that gain is counted. One that runs out of steps may have up to 50 meV left. The size correction (after Kumagai and Oba) uses a static permittivity of 4.4 to 4.6 by axis.", "An electron that might trap itself beside it wasn't sought.", "The remaining notes are on the crystal's structure and ground state.", "The gap in r²SCAN is typically 20 to 30% too narrow, by our tests."], "caution": "Some of these results are doubtful; see the notes after them.", "values": {"stable_charges": null, "transition_levels": null}, "structure": {"cell": {"a": 4.923, "c": 5.418}, "sites": [["Si", "3a", 0.4693, 0, "2/3"], ["O", "6c", 0.1448, 0.7315, 0.5483]], "relaxed_in": "r²SCAN", "starting_structure": "a measured one from the Crystallography Open Database"}, "ground_state": {"method": "r²SCAN", "program": "our DFT code", "energy_above_hull_meV_per_atom": 0, "magnetic_order": "none"}, "notes_on_the_results": {"notes": ["VASP then relaxed the perfect cell and five of the defect's structures in HSE06, on the same lattice. The perfect cell's atoms moved by up to 0.02 Å, which gained 0.05 eV, and the defect's structures were given the same moves beforehand. The valence-band top is the perfect cell's highest level, moved by r²SCAN's step from its k-point to the true top. The gap of 7.81 eV is HSE06's by our DFT code on r²SCAN's structure, plus the 0.03 eV by which relaxing widened it at the cell's k-point.", "With r²SCAN, VASP also relaxed the states that are stable or nearly so in a larger supercell, of 162 atoms whose images lie 13.8 Å apart, and corrected them likewise. That changed their energies by −0.05 eV at +1, −0.04 eV at 0, −0.15 eV at −1 and +0.12 eV at −2. HSE06 wasn't run in that cell, and its energies at those charges are given the same changes. A still larger cell might move a level by up to as much again, either way.", "Its levels in HSE06 aren't settled, since the study in r²SCAN, with self-interaction taken out, traps a hole on it, and the hybrid binds it less than that study does, and by under 0.6 eV if at all, starting from a structure from that study.", "Counting from the valence-band top, the study from r²SCAN's energies, in HSE06's gap of 7.78 eV on r²SCAN's structure, has (+1/0) at 0.91 eV; (0/−1) at 6.09 eV; (−1/−2) at 6.26 eV. That study's energy at a charge of +1 isn't plain r²SCAN's, whose self-interaction tends to spread a carrier. The trapped hole's energy is taken from its orbital, as calculated in the same structure without that carrier.", "These further numbers aren't settled. By HSE06's own states, at +2, +1, 0, −1 and −2, (+1/0) lies 0.20 eV inside the valence band, (0/−1) lies 1.62 eV below the conduction-band bottom and (−1/−2) lies 1.61 eV below the conduction-band bottom.", "This defect has settled charges or levels only in r²SCAN, so no other functional confirms them."]}, "run_times": {"this_property": ["Our DFT code, r²SCAN single point (9 atoms, 5×5×5 k-mesh): 3 s on 4 vCPUs (AMD EPYC).", "Our DFT code, HSE06 single point with band energies (9 atoms, 4×4×4 k-mesh, bands at 3 k-points): 11 s on 16 vCPUs (AMD EPYC).", "Our DFT code, r²SCAN single point with band energies (9 atoms, 180 k-points, bands at 4 k-points): 4 s on 4 vCPUs (AMD EPYC).", "Our DFT code, r²SCAN DFPT Γ-point phonons, permittivity and Born charges with their ground state (9 atoms, 5×5×5 k-mesh, further k-points of its own for the field's response): 11 s on 16 vCPUs (AMD EPYC).", "pydefect, finite-size charge corrections, 35 runs: 2 to 3 s each on 4 vCPUs, summing to 75 s.", "Its runs, timed or not, include those on the perfect crystal, and the semilocal search for the defect's structures."]}}